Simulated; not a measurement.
{"formula": "K2PdF4", "space_group": "C2/m", "property": "dielectric response", "method": {"name": "r²SCAN perturbation theory, at 0 K", "program": "dft", "known_error": "In our tests against measurements, in r²SCAN, electronic permittivities under 5, in transition metals' compounds, were typically 10% off (4 crystals), and static ones under 20 were 4% off (85, mostly measured at room temperature)."}, "notes": ["The indices and the reflectance, at normal incidence, hold well below the gap and above the vibrations, and the polarisability is by Clausius and Mossotti's relation. A single permittivity is a mean over directions, and the single index and the reflectance follow from the mean electronic permittivity. The principal indices are listed lowest first, and the birefringence is their spread.", "Tensors have x along a and y in the plane of a and b, and a Born tensor is that of the atom at its site's listed position, with a row for each direction of the field.", "The listed frequencies are harmonic, at Γ and transverse, with each degenerate set given once. Stability away from Γ wasn't calculated.", "The remaining notes are on the crystal's structure and ground state.", "In our tests on compounds of Rh, Ir, Pd, Pt or Au with oxygen or a halogen, the gap in r²SCAN was typically 30 to 50% narrower than HSE06's, which may itself be too wide."], "values": {"static_permittivity": 4.76, "electronic_permittivity": 2.29, "ionic_permittivity": 2.47, "refractive_index": 1.51, "principal_refractive_indices": [1.452, 1.535, 1.551], "birefringence": 0.099, "reflectance_below_the_gap": 0.042, "electronic_polarisability_Å3_per_formula_unit": 8.62, "static_permittivity_tensor": [[5.02, 0, 0.21], [0, 5.08, 0], [0.21, 0, 4.19]], "electronic_permittivity_tensor": [[2.25, 0, 0.12], [0, 2.41, 0], [0.12, 0, 2.22]], "born_charges_e": [{"site": "K", "mean": 1.22, "tensor": [[1.23, 0, 0.02], [0, 1.25, 0], [0, 0, 1.18]]}, {"site": "Pd", "mean": 1.49, "tensor": [[1.07, 0, 0.93], [0, 2.21, 0], [0.96, 0, 1.18]]}, {"site": "F", "mean": -0.98, "tensor": [[-0.88, -0.32, -0.24], [-0.35, -1.18, -0.35], [-0.24, -0.32, -0.88]]}], "infrared_active_frequencies_cm-1": [127, 141, 147, 210, 233, 256, 260, 500, 511], "permittivity_that_each_adds": [0.57, 0.53, 0.65, 0.0, 0.25, 0.05, 0.06, 0.19, 0.16], "other_optical_frequencies_cm-1": [116, 125, 127, 140, 149, 183, 244, 446, 504], "highest_polar_longitudinal_frequency_cm-1": 565}, "structure": {"cell": {"a": 9.47, "b": 5.909, "c": 4.292, "beta": 91.38}, "sites": [["K", "4i", 0.3484, 0, 0.2787], ["Pd", "2a", 0, 0, 0], ["F", "8j", 0.1078, 0.2394, 0.2209]], "relaxed_in": "r²SCAN", "starting_structure": "a calculated one from the Materials Project"}, "ground_state": {"method": "r²SCAN", "program": "dft", "energy_above_hull_meV_per_atom": 0, "magnetic_order": "none"}, "notes_on_the_results": {"notes": ["Of the 2.47 that the ions add to the mean permittivity, 0.65 comes from the vibration at 147 cm⁻¹ (kinetic energy 68% K, 22% Pd and 10% F), 0.57 from that at 127 cm⁻¹ (65% K and 32% Pd) and 0.53 from that at 141 cm⁻¹ (66% K and 26% Pd). The polar vibrations' mean frequency, weighted by what each adds and taken over inverse squares, is 157 cm⁻¹.", "The lowest optical vibration's kinetic energy is 65% K and 35% F, and the highest one's 73% F and 27% Pd.", "The structure's symmetry forbids piezoelectricity."]}, "run_times": {"this_property": ["r²SCAN DFPT Γ-point phonons, permittivity and Born charges with their ground state (7 atoms, 120 k-points, further k-points of its own for the field's response): 13 s on 16 vCPUs (AMD EPYC)."]}}